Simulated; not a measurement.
{"formula": "Ag", "space_group": "Fm-3m", "property": "dilute substitutional solute", "of": {"solute": "Cr"}, "method": {"name": "r²SCAN supercell, relaxed in a fixed cell and corrected for its strain", "program": "dft", "known_error": "In pure non-magnetic metals, plain r²SCAN missed 22 measured heats of solution by 0.13 eV on average and up to 0.5, 32 changes of volume by 0.6 Å³ and up to 3.8, with transition metals' the worst, and 18 bindings with a vacancy by 0.07 eV and up to 0.2, and all three heats at saturation were 0.3 to 0.7 eV too high."}, "notes": ["One atom of Cr took the place of one of Ag in a supercell of 48 atoms that repeats every 10.1 Å, and the atoms were relaxed in the fixed cell.", "No site between the atoms was calculated. Each relaxation kept its starting symmetry, so a lower form with less would have been missed. Zero-point motion and the entropy of vibrations are left out."], "values": {"replaces": "Ag", "heat_of_solution_from_its_element_eV": 0.7, "heat_of_solution_at_saturation_eV": 0.7, "change_of_volume_Å3_per_solute_atom": -0.6, "solute_moment_μB": 4.0}, "structure": {"cell": {"a": 4.105}, "sites": [["Ag", "4a", 0, 0, 0]], "relaxed_in": "r²SCAN", "starting_structure": "a measured one from the Crystallography Open Database"}, "ground_state": {"method": "r²SCAN", "program": "dft", "energy_above_hull_meV_per_atom": 0, "magnetic_order": "none"}, "notes_on_the_results": {"notes": ["Its heat of solution is 0.70 eV, counted from antiferromagnetic bcc Cr (space group Im-3m). None of the compounds of Cr that were calculated would form first, so the heat at saturation is the same. The higher that is, the less dissolves. r²SCAN puts the magnetic metal Cr too low in energy beside many of its compounds, so a heat that is counted from it may be some tenths of an eV too high, above all where the solute loses its moment.", "Relaxing moves the nearest atoms: 12 Ag by 0.01 Å inwards on average. By the cell's stress and the host's bulk modulus, each atom of Cr would shrink the crystal by 0.6 Å³, or 3% of a mean atom's volume. The Cr has a moment of 3.99 μB. A real solute's may fluctuate or be screened, which this calculation can't show, and its size and heat depend on it. The cell has a net moment of 4.40 μB, along the solute's."]}, "run_times": {"this_property": ["Choice of a supercell: 3 s on 16 vCPUs (AMD EPYC).", "r²SCAN single point, 3 runs (1 atom, 8,640 k-points): 38 to 40 s each on 4 vCPUs (AMD EPYC), summing to 2.0 min.", "r²SCAN single point, 2 runs (48 atoms, spin-polarised): 81 s (3×3×3 k-mesh) and 6.4 min (180 k-points) on 16 vCPUs (AMD EPYC).", "r²SCAN relaxation in a fixed cell, 3 runs (48 atoms, 3×3×3 k-mesh): from 34 s (2 steps) to 3.0 min (spin-polarised, 4 steps) on 16 vCPUs (AMD EPYC), summing to 4.8 min.", "Together these used 3.5 vCPU-hours.", "Its runs, timed or not, include those on the perfect crystal, but not any shared ones behind its elements' energies and its competing phases."]}}